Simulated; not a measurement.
{"formula": "CaSe", "space_group": "Fm-3m", "property": "surface energy and band edges", "of": {"face": "(2 1 0)", "termination": "CaSe, with CaSe at 1.32 Å beneath it as cut"}, "method": {"name": "r²SCAN+rVV10 on a slab, with HSE06 for the band edges that are marked so", "program": "dft", "known_error": "In our tests on ten faces, ionisation energies were on average 0.4 eV off in HSE06 and 0.8 in r²SCAN, and up to 1.1 and 1.7 too low (MgO), and seven faces' affinities 0.3 and 0.4 eV off on average, and up to 0.9 and 1.2; the surface energy is untested."}, "notes": ["The cut breaks 15.4 Ca–Se (2.95 Å) bonds per nm², for the two new faces together.", "The slab is bare and stoichiometric. A learned potential (PET-OMat) chose its cut and starting positions, from which r²SCAN+rVV10 relaxed it, with its middle held. A reconstruction may have been missed.", "The remaining notes are on the crystal's structure and ground state.", "The gap in r²SCAN+rVV10 is typically 20 to 30% too narrow, by our tests."], "structure": {"cell": {"a": 5.908}, "sites": [["Ca", "4a", 0, 0, 0], ["Se", "4b", 0.5, 0.5, 0.5]], "relaxed_in": "r²SCAN+rVV10", "starting_structure": "a measured one from the Crystallography Open Database", "slab": {"atoms": 32, "thickness_A": 21.1, "surface_cell": {"a": 5.91, "b": 7.24, "gamma": 114.1}}}, "values": {"surface_energy_J_per_m2": 0.84, "ionisation_energy_eV": 5.01, "electron_affinity_eV": 2.56, "ionisation_energy_hse06_eV": 5.26, "electron_affinity_hse06_eV": 2.3, "gap_at_face_eV": 2.45, "tensile_surface_stress_averaged_over_directions_N_per_m": 0.5, "outer_atoms_move_out_from_slab_middle_A": {"Ca": -0.15, "Se": 0.06}}, "measured": ["Measured on CaSe (Fm-3m): electron affinity 2.32 eV (temperature dependence of conductivity and thermionic emission)."], "ground_state": {"method": "r²SCAN+rVV10", "program": "dft", "energy_above_hull_meV_per_atom": 0, "magnetic_order": "none"}, "notes_on_the_results": {"notes": ["Another cut of this face gives 0.86 J/m²."]}, "run_times": {"this_property": ["The learned potential PET-OMat, first guess at the structure, which DFT may not use (2 atoms): 11 s on 4 vCPUs (AMD EPYC).", "The learned potential PET-OMat, screening and relaxations of candidate slabs, 3 runs (at most 128 atoms): from 19 s (1 face) to 71 s (7 faces) on 16 vCPUs (AMD EPYC), summing to 2.0 min.", "r²SCAN+rVV10 relaxation in a fixed cell, 3 runs (cell with vacuum): from 7 s (10 atoms, 16 k-points, 3 steps) to 16 s (14 atoms, 12 k-points, 5 steps) on 4 vCPUs (AMD EPYC), summing to 31 s.", "r²SCAN+rVV10 relaxation in a fixed cell, 7 runs (cell with vacuum): from 15 s (20 atoms, 12 k-points, 5 steps) to 77 s (64 atoms, 6 k-points, 4 steps) on 16 vCPUs, summing to 4.3 min.", "r²SCAN+rVV10 single point, 13 runs: from 3 s (2 atoms, 225 k-points) to 20 s (20 atoms, 20 k-points, cell with vacuum) on 4 vCPUs, summing to 1.8 min.", "r²SCAN+rVV10 single point, 7 runs (cell with vacuum): from 17 s (24 atoms, 16 k-points) to 83 s (64 atoms, 8 k-points) on 16 vCPUs (Intel Xeon), summing to 4.2 min.", "r²SCAN+rVV10 single point with band energies, 5 runs (cell with vacuum): from 14 s (14 atoms, 25 k-points, bands at 23 k-points) to 3.9 min (64 atoms, 8 k-points, bands at 18 k-points) on 16 vCPUs (Intel Xeon), summing to 8.3 min.", "r²SCAN+rVV10 single point with band energies, 2 runs (2 atoms, bands at 1 k-point): 3 s (6×6×6 k-mesh) and 3 s (5×5×5 k-mesh) on 4 vCPUs (AMD EPYC).", "HSE06 single point, 6 runs: from 6 s (2 atoms, 6×6×6 k-mesh) to 5.0 min (48 atoms, 3 k-points, cell with vacuum) on 16 vCPUs, summing to 7.4 min.", "Together these used 7.2 vCPU-hours.", "These runs were for 5 cuts of its faces together."]}}